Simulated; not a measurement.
{"formula": "ZnTiO3", "space_group": "R3c", "property": "point defect", "of": {"defect": "interstitial H"}, "method": {"name": "r²SCAN supercell at one k-point, searched from several starting structures in PBEsol, corrected for its size, and set against HSE06's band edges", "program": "VASP 6.6.1, with our DFT code for the band edges and the permittivity, and pydefect 0.10.1 for the correction", "known_error": "This sort of defect wasn't checked systematically, but donors' levels deeper than 0.1 eV were 0.4 eV from measured ones on average, and anion vacancies' 0.6 eV; formation energies were 0.5 eV off for Schottky and Frenkel pairs, nearly all in halides, and a like calculation of neutral oxygen vacancies was 0.8 eV off."}, "notes": ["Charges from +1 to −1 were calculated, in a supercell of 80 atoms whose images lie 10.2 Å apart. There, at one mean-value k-point, away from Γ, VASP relaxed ten defect structures with PBEsol, and then, with r²SCAN, the best at each charge that the defect held. A relaxation stops, often at its first step in the second functional, once it is predicted to gain under 4 meV more in the first or 8 meV in the second, and that gain is counted. One that runs out of steps may have up to 50 meV left. The size correction (after Kumagai and Oba) uses a static permittivity of 28 to 37 by axis.", "The remaining notes are on the crystal's structure and ground state.", "A real form can lie above another if it is made at high pressure or temperature. DFT can also misrank two forms, as r²SCAN puts rutile above anatase, and hcp Co above bcc.", "In a wide-gap oxide of Ti, V, Nb, Ta, Mo or W, the gap in r²SCAN is typically 0 to 15% below the measured edge of absorption, by our tests."], "caution": "Some of these results are doubtful; see the notes after them.", "values": {"host_band_gap_eV": 4.57, "stable_charges": [1, 0, -1], "transition_levels": [{"charges": "+1/0", "above_valence_band_eV": 3.84, "below_conduction_band_eV": 0.73, "kind": "electron localised at the defect"}, {"charges": "0/-1", "above_valence_band_eV": null, "below_conduction_band_eV": null}], "formation_energy_with_fermi_level_at_valence_band_top_eV": {"+1": -1.82, "0": 2.02, "-1": 5.98}, "formation_energy_with_fermi_level_in_mid_gap_eV": 0.46, "growth_for_these_energies": {"favours_the_defect": "most", "chemical_potentials_from_elements_at_0_K_eV": {"H": -0.71}, "in_equilibrium_with": ["H₂ gas at 1000 K and 1 bar"]}, "unpaired_electrons": {"+1": 0, "0": 1, "-1": 0}, "capture_of_a_carrier": {"charge_before": 0, "captures": "hole", "zero_phonon_line_eV": 3.84, "relaxation_energy_eV": 0.74, "mean_phonon_energy_meV": 80, "huang_rhys_factor": 9.2, "classical_barrier_to_nonradiative_capture_eV": 3.24, "emission_peak_if_radiative_eV": 3.1, "emission_width_at_300_K_eV": 0.6}}, "structure": {"cell": {"a": 5.083, "c": 13.752}, "sites": [["Zn", "6a", 0, 0, 0], ["Ti", "6a", 0, 0, 0.2204], ["O", "18b", 0.0429, 0.3434, 0.2829]], "relaxed_in": "r²SCAN", "starting_structure": "a calculated one from the Materials Project"}, "ground_state": {"method": "r²SCAN", "program": "our DFT code", "energy_above_hull_meV_per_atom": 35, "magnetic_order": "none"}, "notes_on_the_results": {"notes": ["Aligned by the mean electrostatic potential, HSE06's valence-band top lies 0.78 eV below r²SCAN's, and its conduction-band bottom 0.54 eV above r²SCAN's, whose gap is 3.25 eV with the supercell's settings. Unless it is said below, a deep level stays put while those edges move, so its depth changes by that edge's shift.", "At the level (+1/0) the electron is localised on a single Ti (one with 6 O neighbours). Its energy is taken from the orbital that it fills, in the distorted cell with that orbital empty, since r²SCAN would spread it out, and moves with the conduction-band bottom from r²SCAN to HSE06. The level (0/−1) isn't settled, since if the localised electron comes out too deep, it comes out too near the conduction band. The crossing (+1/−1) doesn't depend on that, and lies 3.90 eV above the valence-band top.", "At a charge of +1, it has 1 O at 1.00 Å. At a charge of −1, it has 1 Ti at 1.67 Å and 1 Zn at 1.79 Å. At a charge of 0 the defect has the localised electron. 80% of its orbital is on one Ti. The Ti's 6 bonds to O, of 1.83 to 2.12 Å, change by between −0.01 and +0.15 Å.", "At a charge of 0 the defect can capture a hole from the valence-band top, which frees 3.84 eV. The atoms then move, by 1.4 amu^½ Å in mass-weighted distance, and give 0.74 eV to phonons, so the emission peaks at 3.10 eV. Of that relaxation, 0.28 eV is the correction for the cell's size, mostly for the ions' polarisation beyond it. The motion and its forces are only those within the cell. By the forces that set off that motion, the phonons' mean energy is 80 meV, and so the Huang–Rhys factor is 9.2. That makes the band 0.57 eV wide at half its height in the cold, and 0.60 eV at 300 K. The two states' parabolas cross 3.2 eV up, which is the classical barrier to capture without light. Any error in HSE06's gap passes into these energies. Stiff modes rule the phonons' mean energy, so the Huang–Rhys factor is a lower bound. In our tests in GaN, this method's emission peaks were 0.15 to 0.9 eV too low.", "By this method an electron also traps itself in the perfect crystal, by 0.46 eV, so no more than the rest of its depth binds it to the defect.", "These numbers aren't settled, and are only for information. Counted from the valence-band top, the runs put the level (0/−1) at 3.96 eV.", "H₂ is taken as no richer than at 1000 K and 1 bar, and all else is at 0 K. Steam and hydrogen's other gaseous compounds are counted only as solids at 0 K, so in a crystal that hydrogen reduces easily the true formation energy is higher. With the Fermi level less than 1.82 eV above the valence-band top its energy is below zero, so it would form until it had pushed the Fermi level back.", "The charge 0 is stable by only 0.06 eV, which is within this method's error, so it may not be stable at all. Only its likeliest places were calculated, so a lower one may have been missed. Only the nearest neighbours are listed, so longer bonds may be left out. In such a compound of Ti, HSE06's gap may be too wide as well as too narrow, and the levels' depths err with it. The edges' error also passes into the formation energies of charged states, and of those with a shallow or localised carrier.", "The remaining notes are on the crystal's structure and ground state.", "Another structure of this formula, one from the Materials Project in space group R-3, lies 26 meV per atom below the crystal."]}, "run_times": {"this_property": ["Our DFT code, r²SCAN single point (10 atoms, 108 k-points): 6 s on 4 vCPUs (Intel Xeon 6975P-C).", "Our DFT code, HSE06 single point with band energies (10 atoms, 4×4×4 k-mesh, bands at 2 k-points): 19 s on 16 vCPUs (AMD EPYC).", "Our DFT code, r²SCAN single point with band energies (10 atoms, 6×6×6 k-mesh, bands at 4 k-points): 11 s on 4 vCPUs (AMD EPYC).", "Our DFT code, r²SCAN DFPT Γ-point phonons, permittivity and Born charges with their ground state (10 atoms, 108 k-points, further k-points of its own for the field's response): 24 s on 4 vCPUs (AMD EPYC 9R45).", "pydefect, finite-size charge corrections, 18 runs: 1 to 4 s each on 4 vCPUs (AMD EPYC), summing to 41 s.", "Its runs, timed or not, include those on the perfect crystal, and any on an element, but not those behind its hull of competing phases."]}}